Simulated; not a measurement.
{"formula": "Al3Pu(BO3)4", "space_group": "C2", "property": "magnetic ground state among collinear orders", "method": {"name": "r²SCAN", "program": "dft", "known_error": "On compounds of Ce, Yb and the actinides in our tests, it told rightly whether a magnet has a net moment or is an antiferromagnet in 29 of 41, and gave moments to 30 of 43 that have no magnetic order."}, "notes": ["The moments are spins alone, and a site's is that within a sphere whose radius is about 0.4 of its atom's shortest bond.", "The values with spin–orbit coupling rest on a further run, with no atom moved and the spins started along c. All the others leave it out. A small change in an actinide's spin doesn't show that the coupling matters little.", "A partly filled 5f shell has several states in r²SCAN, and a calculation can end in one that is up to 0.1 eV per atom above the lowest, with another gap and another ranking of the magnetic orders. An order of the 5f electrons can distort a crystal far more here than it really does: in our tests it strained a cubic one by 3.5%.", "The moments on plutonium are the spins alone, without the orbital moment, which opposes the spin and is usually as large or larger. The real moments on plutonium, and their order, may be quite different, or they may vanish. With five 5f electrons plutonium's real moment is about 1 μB at most, and with six it is zero, so a larger spin here doesn't mean a larger real moment.", "r²SCAN puts the filled 5f levels of plutonium too high and the empty ones too low, so the real gap may be much wider than r²SCAN's, as it was by 1.5 to 2 eV in our tests of three dioxides.", "With spin–orbit coupling a gap in r²SCAN is usually too narrow, so it needn't be nearer the real one than the gap without."], "caution": "Some of these results are doubtful; see the notes after them.", "values": {"magnetic_order": "ferromagnetic", "kind_of_order_is_decided_in_this_method": false, "net_moment_μB_per_formula_unit": 5.0, "magnetisation_T": 0.32, "site_moments_μB": {"Pu": 4.43}, "with_spin_orbit": {"sizes_of_spin_moments_μB": {"Pu": 4.27}, "net_spin_moment_μB_per_formula_unit": 4.85}, "without_it_on_the_same_k_points": {"sizes_of_spin_moments_μB": {"Pu": 4.43}, "net_spin_moment_μB_per_formula_unit": 5.0}, "list_of_orders_from_another_structure_or_filling": [{"order": "spins opposed in 1/3 of the Pu–Pu pairs at 5.92 Å", "energy_meV_per_magnetic_atom": -179}, {"order": "spins opposed in half of the Pu–Pu pairs at 5.92 Å", "energy_meV_per_magnetic_atom": -0.3}, {"order": "parallel spins", "energy_meV_per_magnetic_atom": 0}, {"order": "spins opposed in all of the Pu–Pu pairs at 5.92 Å", "energy_meV_per_magnetic_atom": 0.1}]}, "structure": {"cell": {"a": 7.208, "b": 9.398, "c": 5.907, "beta": 113.07}, "sites": [["Al", "2a", 0, 0, 0], ["Al", "4c", 0.2235, 0.3326, 0.5613], ["Pu", "2a", 0, 0.5434, 0], ["B", "2b", 0, 0.0561, 0.5], ["B", "2b", 0, 0.6142, 0.5], ["B", "4c", 0.2231, 0.2742, 0.0611], ["O", "2b", 0, 0.2039, 0.5], ["O", "2b", 0, 0.466, 0.5], ["O", "4c", 0.074, 0.9815, 0.3501], ["O", "4c", 0.0959, 0.6826, 0.3726], ["O", "4c", 0.1777, 0.3467, 0.2328], ["O", "4c", 0.1977, 0.1317, 0.0247], ["O", "4c", 0.2089, 0.8538, 0.089]], "relaxed_in": "r²SCAN", "starting_structure": "a calculated one from the Alexandria database"}, "ground_state": {"method": "r²SCAN", "program": "dft", "energy_above_hull_meV_per_atom": 0}, "notes_on_the_results": {"notes": ["By their coarse meshes of k-points, the list's energies can be several meV off.", "The crystal's relaxation began in space group R32 with 20 atoms in the primitive cell, and didn't keep that symmetry.", "The magnetic order is undecided, since the lowest states are too close to rank with confidence. One of them has opposed spins and no net moment, and the values are for another. The pairs that O bridges at over 140° are Pu–O–Pu at 5.91 Å (152°).", "This is the lowest state found from five collinear starts. The list's distances and energies, per Pu, are from rougher runs with fewer k-points, on the structure to which parallel spins first relaxed. With the two compared states relaxed and with the full k-points, the best other state lies 0.5 meV per Pu higher. The list leaves out further states, from +0.2 up.", "Parallel spins gain 213 meV per Pu by a distortion that changes the crystal's symmetry, to which an opposed order led, and the comparison allows for that. Much of that gain may come from another filling of the f orbitals, and not from the atoms' moves.", "The list is from before parallel spins gained 213 meV per Pu, so its differences hold much of that gain, and aren't couplings of the spins."]}}